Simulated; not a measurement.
{"formula": "Sc6N2S", "space_group": "C2/m", "property": "relaxed structure and formation energy", "method": {"name": "r²SCAN", "program": "dft", "known_error": "On compounds other than oxides and halides in our tests, it missed measured formation enthalpies by 0.06 eV per atom and volumes by 1.6% on average. Its competing phases and elements may have used any of our builds. Put on one zero, their energies agreed within 0.13 meV per atom in nine of ten, but about one magnetic run in fifty ended in another state."}, "notes": ["A learned potential took the relaxation's first steps, and DFT finished it. No distortion of lower symmetry was looked for, except any that an order of spins or orbitals brings, so the crystal may be unstable against one.", "The hull is built from a list of measured and predicted phases of these elements, in the same method. Most of those were relaxed by a learned potential and then loosely by DFT, which in a few left the potential's cell as it was.", "In our tests the cohesive energies of 22 transition metals missed by 0.4 eV per atom on average, and a compound carries its elements' errors in proportion.", "The states at the Fermi level are averaged over about 0.1 eV.", "A label such as Sc1 counts that element's sites, in the structure's order.", "The formation energy is relative to hcp Sc (ferromagnetic in r²SCAN, unlike the real metal; the moments lower that metal by about 40 meV per Sc atom), N₂ molecules and orthorhombic S₈.", "Our list of phases has no other structure of this formula, so none was compared."], "caution": "Some of these results are doubtful; see the notes after them.", "values": {"formation_energy_eV_per_atom": -1.349, "energy_above_hull_meV_per_atom": 101, "cohesive_energy_eV_per_atom": 5.43, "band_gap_eV": 0.0, "states_at_fermi_level_per_eV_per_atom": 0.68, "unenhanced_sommerfeld_coefficient_mJ_per_K2_per_mol_of_atoms": 1.59, "density_g_per_cm3": 3.45, "volume_Å3_per_atom": 17.66, "magnetic_order": "antiferromagnetic", "kind_of_order_is_decided_in_this_method": true, "net_moment_μB_per_formula_unit": 0.0, "dimensions_of_bonding": 3, "is_polar": false, "nearest_neighbours_Å": {"Sc–N": 2.22, "Sc–S": 2.48}, "neighbours": {"Sc1": "3 N (1 at 2.22 and 2 at 2.27 Å) and 11 Sc at 3.06 to 3.48 Å", "Sc2": "2 N at 2.26 Å (95° apart), 1 S at 2.49 Å and 9 Sc at 3.06 to 3.35 Å", "Sc3": "1 N at 2.23 Å, 2 S at 2.48 Å and 12 Sc at 3.17 to 3.76 Å", "N": "6 Sc at 2.22 to 2.27 Å [NSc₆ octahedron, angles 85 to 95°]", "S": "6 Sc (4 at 2.48 and 2 at 2.49 Å) [SSc₆ octahedron, angles 82 to 98°]"}, "lowest_mixture_of_other_formulas": [{"formula": "Sc6N5", "space_group": "C2/m", "share_of_atoms": 0.489, "formation_energy_eV_per_atom": -2.002, "structure_is_from": "Alexandria"}, {"formula": "Sc", "share_of_atoms": 0.289}, {"formula": "ScS", "space_group": "P6_3/mmc", "share_of_atoms": 0.222, "formation_energy_eV_per_atom": -2.123, "structure_is_by_analogy": true}], "energy_above_that_mixture_meV_per_atom": 101}, "structure": {"cell": {"a": 14.346, "b": 3.333, "c": 6.804, "beta": 102.25}, "sites": [["Sc", "4i", 0.1712, 0, 0.5658], ["Sc", "4i", 0.1767, 0, 0.1185], ["Sc", "4i", 0.4883, 0, 0.7268], ["N", "4i", 0.329, 0, 0.6601], ["S", "2a", 0, 0, 0]], "relaxed_in": "r²SCAN", "before_relaxation": {"source": "a calculated one from the Alexandria database", "space_group": "C2/m", "cell": {"a": 14.544, "b": 3.338, "c": 6.752, "beta": 102.03}, "sites": [["Sc", "4i", 0.1731, 0, 0.5703], ["Sc", "4i", 0.175, 0, 0.1163], ["Sc", "4i", 0.486, 0, 0.7254], ["N", "4i", 0.3292, 0, 0.6598], ["S", "2a", 0, 0, 0]]}}, "notes_on_the_results": {"notes": ["Through its 3 N, Sc1 shares edges with 3 Sc, and corners with 9 Sc (Sc–N–Sc 90 to 178°). Through its 2 N and 1 S, Sc2 shares edges with 3 Sc, and corners with 9 Sc (Sc–N/S–Sc 91 to 180°). Through its 1 N and 2 S, Sc3 shares edges with 3 Sc, and corners with 9 Sc (Sc–N/S–Sc 85 to 180°).", "Only some starts reach its moments, and DFT often gives such a metal moments that the real one lacks, so this one's may not be real."]}, "run_times": {"relaxation_and_ground_state": ["The learned potential PET-MAD, first guess at the structure, which DFT may not use (9 atoms): 13 s on 4 vCPUs (Intel Xeon).", "r²SCAN single point, 2 runs (9 atoms): 6 s (240 k-points, light settings) and 10 s (60 k-points, spin-polarised) on 4 vCPUs (AMD EPYC).", "r²SCAN single point, 11 runs: from 9 s (9 atoms, 640 k-points) to 1.8 min (18 atoms, 120 k-points, spin-polarised, light settings) on 16 vCPUs, summing to 7.0 min.", "r²SCAN relaxation, 5 runs (9 atoms, 270 k-points): from 11 s (5 steps) to 2.3 min (spin-polarised, 9 steps) on 16 vCPUs, summing to 6.8 min.", "r²SCAN single point with band energies (9 atoms, 648 k-points, bands at 404 k-points, spin-polarised): 2.1 min on 16 vCPUs (Intel Xeon).", "Together these used 4.3 vCPU-hours."]}}